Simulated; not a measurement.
{"formula": "Fe6Ni5Zn", "space_group": "Cmmm", "property": "electric field gradients and quadrupole couplings", "method": {"name": "r²SCAN", "program": "our DFT code", "known_error": "In our tests on 74 crystals, none a known magnet or with a U, 83 quadrupole couplings lay typically 10% from the measured ones, but small ones can be far off, and in four salts with nearly degenerate d orbitals Fe's Mössbauer splittings were mostly 1.6 to 3 times too large."}, "notes": ["The gradients are for atoms at rest. Vzz is the tensor's principal value of largest size. A coupling is the size of eQVzz/h, for the isotope's tabulated quadrupole moment Q (Stone, IAEA, INDC(NDS)-0833, 2021). A site's number counts its element's sites in the structure's order.", "The gradients are those of the magnetic state, whose order, uneven filling of the orbitals or slight distortion can give a site a gradient or an asymmetry that the structure's symmetry forbids. Where it makes a site's atoms differ, the largest is given. An NQR line leaves out the hyperfine field of that order, which would split it.", "The remaining notes are on the crystal's structure and ground state.", "r²SCAN puts the magnetic metals Cr, Fe and Co too low in energy beside many of their compounds, so one that has been made can seem unstable, most of all where that element is among its competing phases.", "r²SCAN can give a metal moments that are too large, or that the real one lacks, and can choose the wrong order."], "caution": "Some of these results are doubtful; see the notes after them.", "values": {"sites": {"Fe1": {"Vzz_1e21_V_per_m2": 3.99, "asymmetry": 0.53}, "Fe2": {"Vzz_1e21_V_per_m2": 4.14, "asymmetry": 0.21}, "Ni1": {"Vzz_1e21_V_per_m2": null}, "Ni2": {"Vzz_1e21_V_per_m2": -0.44, "asymmetry": 0.58, "isotope": "61Ni", "quadrupole_coupling_size_MHz": 1.71, "highest_NQR_line_MHz": 0.903}, "Ni3": {"Vzz_1e21_V_per_m2": -2.85, "asymmetry": 0.17, "isotope": "61Ni", "quadrupole_coupling_size_MHz": 11.2, "highest_NQR_line_MHz": 5.6}, "Zn": {"Vzz_1e21_V_per_m2": -0.86, "asymmetry": 0.37, "Vzz_axis": "along c", "isotope": "67Zn", "quadrupole_coupling_size_MHz": 2.53, "highest_NQR_line_MHz": 0.738}}}, "structure": {"cell": {"a": 3.555, "b": 10.603, "c": 7.25}, "sites": [["Fe", "4k", 0, 0, 0.2422], ["Fe", "8n", 0, 0.3315, 0.2445], ["Ni", "2b", 0.5, 0, 0], ["Ni", "4i", 0, 0.1665, 0], ["Ni", "4j", 0, 0.1678, 0.5], ["Zn", "2c", 0.5, 0, 0.5]], "relaxed_in": "r²SCAN", "starting_structure": "a calculated one from the Alexandria database"}, "ground_state": {"method": "r²SCAN", "program": "our DFT code", "energy_above_hull_meV_per_atom": 35, "magnetic_order": "ferromagnetic"}, "notes_on_the_results": {"notes": ["In 10²¹ V/m², Vzz comes out as +0.35 (asymmetry 0.91) at Ni1. That isn't given as a value, since it changes much with the k-points.", "The gradient at Ni2 and Ni3 is less sure than the known error says. In our repeats of gradients over 0.3 × 10²¹ V/m² that passed our other checks, our DFT code's and VASP's sizes differed by over a quarter at 17 of 48 sites of Ni and 12 of 44 of Ir, against 4% of all others.", "At Fe1, Fe2, Ni2 and Ni3, a coarser mesh of k-points may change the gradient by up to a quarter, or by 0.04 × 10²¹ V/m² where it is small.", "Where the asymmetry is near 1, Vzz's sign and axis say little."]}, "run_times": {"this_property": ["Our DFT code, r²SCAN single point with electric field gradients, 2 runs (12 atoms, spin-polarised): 2.0 min (750 k-points) and 3.2 min (1,296 k-points) on 16 vCPUs (Intel Xeon)."]}}